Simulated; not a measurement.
{"formula": "Y2TaRuSi2", "space_group": "P-4m2", "property": "plasma frequency and Fermi velocity", "method": {"name": "r²SCAN", "program": "The DFT code and BoltzTraP2 26.3.1", "known_error": "In our tests on 28 metals, its plasma frequencies missed the measured ones by 13% in the median and were mostly too high, most of all in the magnets Fe and FeSn, at 1.7 and 2.6 times the measured."}, "notes": ["BoltzTraP2 interpolated the bands from 225 irreducible k-points. The sums over the Fermi surface are at 300 K, without spin–orbit coupling. The plasma frequency is Drude's, unscreened. All electrons are taken to have one mean free path λ, which isn't calculated. Correlations that make electrons heavier are left out.", "These are the figures of the magnetic order that is given, and can change much with that order.", "The remaining notes are on the crystal's structure and ground state.", "r²SCAN can give a metal moments that are too large, or that the real one lacks, and can choose the wrong order."], "structure": {"cell": {"a": 3.953, "c": 7.526}, "sites": [["Y", "2g", 0, 0.5, 0.3477], ["Ta", "1a", 0, 0, 0], ["Ru", "1b", 0.5, 0.5, 0], ["Si", "2g", 0, 0.5, 0.7748]], "relaxed_in": "r²SCAN", "starting_structure": "a calculated one from the Open Quantum Materials Database"}, "values": {"plasma_frequency_eV": 2.79, "rms_fermi_velocity_1e5_m_per_s": 3.23, "resistivity_times_mean_free_path_1e-16_ohm_m2": 21.9, "lowest_plasma_frequency_eV": 1.67, "highest_plasma_frequency_eV": 3.21, "resistivity_times_mean_free_path_along_best_axis_1e-16_ohm_m2": 17.1, "resistivity_times_mean_free_path_along_worst_axis_1e-16_ohm_m2": 50.4}, "ground_state": {"method": "r²SCAN", "program": "dft", "energy_above_hull_meV_per_atom": 75, "magnetic_order": "antiferromagnetic"}, "notes_on_the_results": {"notes": ["The plasma frequency is 3.21 eV in the ab plane and 1.67 along c, with a root mean square of 2.79. On their own k-mesh, these sums have 0.56 states per eV and atom at the Fermi level.", "The resistivity times λ is 17.1 × 10⁻¹⁶ Ω m² in the ab plane and 50.4 along c, with a harmonic mean of 21.9."]}, "run_times": {"this_property": ["r²SCAN single point with band energies, 5 runs (12 atoms, 392 k-points, spin-polarised): from 28 s (bands at 44 k-points) to 2.3 min (bands at 320 k-points) on 16 vCPUs (Intel Xeon), summing to 5.5 min.", "BoltzTraP2, band interpolation and Boltzmann transport, 3 runs (12 atoms, 14 bands): from 3 s (44 irreducible k-points) to 6 s (225 irreducible k-points) on 4 vCPUs (Intel Xeon), summing to 13 s.", "Together these used 90 vCPU-minutes."]}}